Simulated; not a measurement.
{"formula": "Ba2HfSnO6", "space_group": "Fm-3m", "property": "Bader charges", "method": {"name": "r²SCAN, with Bader's analysis of the density", "program": "our DFT code", "known_error": "In our tests on over 100 crystals, our DFT code's and VASP's mean charges of an element differed by 0.01 e in the median, and by about 0.3 e at most, in perchlorates, where our DFT code's match a calculation with all the electrons."}, "notes": ["A Bader charge is not an oxidation state: in a salt it's usually smaller, and in an alloy it also counts how the atoms share the space.", "Our own script averages the atoms' charges, and gives any maximum of the density on a bond between two like atoms of a non-metal or metalloid to those atoms.", "The values leave out spin–orbit coupling.", "The remaining notes are on the crystal's structure and ground state.", "The gap in r²SCAN is typically 20 to 30% too narrow, by our tests."], "structure": {"cell": {"a": 8.304}, "sites": [["Ba", "8c", 0.25, 0.25, 0.25], ["Hf", "4a", 0, 0, 0], ["Sn", "4b", 0.5, 0.5, 0.5], ["O", "24e", 0.2505, 0, 0]], "relaxed_in": "r²SCAN", "starting_structure": "a calculated one from the Alexandria database"}, "values": {"mean_charges_e": {"Ba": 1.58, "Hf": 2.68, "Sn": 2.57, "O": -1.4}, "mean_basin_volumes_Å3": {"Ba": 21.9, "Hf": 9.7, "Sn": 9.6, "O": 13.3}}, "ground_state": {"method": "r²SCAN", "program": "our DFT code", "energy_above_hull_meV_per_atom": 0, "magnetic_order": "none"}, "run_times": {"this_property": ["Our DFT code, r²SCAN single point with Bader charges (10 atoms, 7×7×7 k-mesh): 12 s on 4 vCPUs (AMD EPYC)."]}}